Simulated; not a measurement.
{"formula": "CaY2Ag", "space_group": "P4mm", "property": "Bader charges", "method": {"name": "r²SCAN, with Bader's analysis of the density", "program": "our DFT code", "known_error": "In our tests on over 100 crystals, our DFT code's and VASP's mean charges of an element differed by 0.01 e in the median, and by about 0.3 e at most, in perchlorates, where our DFT code's match a calculation with all the electrons."}, "notes": ["A Bader charge is not an oxidation state: in a salt it's usually smaller, and in an alloy it also counts how the atoms share the space.", "Our own script averages the atoms' charges, and gives any maximum of the density on a bond between two like atoms of a non-metal or metalloid to those atoms.", "Electrons between the atoms, as in an electride, count as an atom's unless the density has a maximum there.", "The remaining notes are on the crystal's structure and ground state.", "r²SCAN can give a metal moments that are too large, or that the real one lacks, and can choose the wrong order."], "caution": "Some of these results are doubtful; see the notes after them.", "values": {"mean_charges_e": {"Ca": 1.22, "Y": null, "Ag": -1.76}, "mean_basin_volumes_Å3": {"Ca": 18.1, "Y": 32.3, "Ag": 36.5}, "electrons_outside_the_atoms_per_formula_unit": null}, "structure": {"cell": {"a": 3.656, "c": 9.084}, "sites": [["Ca", "1a", 0, 0, 0], ["Y", "1a", 0, 0, 0.4002], ["Y", "1b", 0.5, 0.5, 0.6704], ["Ag", "1b", 0.5, 0.5, 0.2164]], "relaxed_in": "r²SCAN", "starting_structure": "a calculated one from the Alexandria database"}, "ground_state": {"method": "r²SCAN", "program": "our DFT code", "energy_above_hull_meV_per_atom": 56, "magnetic_order": "ferromagnetic"}, "notes_on_the_results": {"notes": ["The density has maxima away from the nuclei, whose 0.21 electrons per formula unit belong to no atom.", "Some are so faint that a small change of the density could remove them. Y has +0.38 e with them and about +0.27 without, so its charge is not settled."]}, "run_times": {"this_property": ["Our DFT code, r²SCAN single point with Bader charges (4 atoms, 1,800 k-points, spin-polarised): 2.3 min on 4 vCPUs (AMD EPYC)."]}}